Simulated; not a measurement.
{"film": "Rh", "face": "Rh(111)", "precursor": "Rh(acac)(CO)2", "co_reactants": ["Al(CH3)3"], "abbreviations": {"Hacac": "acetylacetone (enol), C5H8O2", "acac": "acetylacetonate, C5H7O2"}, "about": "A calculated cycle of thermal atomic layer deposition (ALD), in growth on one face of the film itself, so it says nothing of nucleation on another material. Its values are calculated, and use a measurement only where they say so. The precursor and the process may never have been tried, and volatility wasn't calculated. * marks an adsorbed species, (g) a gas and (s) a solid. Formulas show which atoms are joined, and no multiple bonds.", "caveat": "In rev-vdW-DF2's tests of this slab with Cl, CO and an adatom, a finer k-mesh than the energies' moved an energy of adsorption by up to 0.01 eV (0.6%), a wider cell (where the site was the same) by 0.04 eV (2.1%), and more held layers by 0.06 eV (3.0%), where the percentages are of those energies' mean size. The clean slab has no moment in rev-vdW-DF2, but r²SCAN+rVV10 has a magnetic state that is 3 meV an atom lower, which isn't used.", "series": ["Thermal ALD on Rh(111) with Al(CH3)3, in which the metal's precursor changes", "Thermal ALD on Rh(111) from Rh(acac)(CO)2, in which the co-reactant changes", "Thermal ALD from Rh(acac)(CO)2 and Al(CH3)3, in which the film or its face changes"], "conditions": "Rh(acac)(CO)2 at 10 Pa for 2 s, then Al(CH3)3 at 100 Pa for 10 s, each followed by 5 s in vacuum. Single Al(CH3)3 units are in equilibrium with larger molecules, which are taken to land as such units with no barrier.", "method": {"slab": "The slab was cut from the crystal at rev-vdW-DF2's lattice (a = 3.811 Å), and is 6.6 Å thick, with its lowest 50% of atoms held.", "dft": "Plane-wave PAW DFT in our DFT code. Each adsorbed fragment and each step was calculated alone on a slab about 11 to 14 Å wide. Learned potentials proposed poses and paths, and rev-vdW-DF2 gave the structures and the adsorbates' harmonic vibrations. r²SCAN+rVV10, optB88-vdW and RPBE are single points on those. optB88-vdW is close kin to rev-vdW-DF2, so their agreement shows little. RPBE has no dispersion, and can leave a molecule unbound on those structures, which acts as a false barrier to its landing, so its kinetics means little for bulky precursors.", "network": "The steps were listed by rule: the loss of each ligand, the scissions of small fragments, chosen transfers of H and of ligands, and the ways to volatile products. A step outside that list may be faster. A metal complex or silane that any of our cycles doses is taken only in the pose in which it lands, even where a step makes it on the face. Some have a form that is lower by 0.2 to about 2 eV, so such a step can be far too slow. A larger ligand breaks down only by the one or two routes that a rough search with the learned potential PET-MAD found easiest, and takes H in one order. That choice matters: for one Ru precursor, adding other cycles' carbon fragments cut the growth 7 to 600 times, and the precursor's own deposition thousands of times. The co-reactant by itself runs on all this cycle's steps, which depend on the precursor's ligands, so its own deposit, and whether growth counts as self-limited, can differ greatly between cycles on one face.", "rates": "Harmonic transition-state theory, on the adsorbates' own modes less a saddle's lowest, with those under 50 cm⁻¹ raised to that, and ideal gases with their full entropy. There's no tunnelling, and equivalent paths count once. Diffusion and a molecule's landing in its adsorbed state are assumed to have no barrier. An atom joins or leaves a solid, with no barrier, as a bare adatom. On a flat face a lone one usually lies well above the solid, so the last ligand may leave more easily at a real step or island. A metal atom can also do so with one of the face's O, as at a kink, and in a further run with one halogen. Either can give etching, which may or may not be real. Where DFT's layers of a compound film's own elements, or of Al or Zn, gather into islands, atoms also pass straight between those and the solids, which can speed etching as well as growth, though a step's values are a lone adatom's. Other atoms first have to leave theirs.", "simulation": "Our own mean-field rate equations, with 15 sites a nm² and nothing fitted to measurements, ran from the clean face for up to 100 cycles. Residues can go on building up for thousands, so even a growth that isn't marked as still changing may later fall, or stop. By-products never return, one with a metal, Si or B but no C or H leaves no faster than its vapour pressure in that functional allows (where it isn't also a reactant, and the calculated solids and 100 Pa of O2 can make it up; RPBE's is often many powers of ten above the others', and can give false etching), and the face keeps its structure. In a cycle, residues stay on top and block the face, and a solid that their chemical potentials favour is only noted. The precursor was also run by itself, on the steps that all its cycles on this face share, and once more with its metal's carbides, nitrides, oxides and phosphides free to grow and one atomic layer of the film within reach. Any carbon of its own can also become graphite, with no barrier, in a third such run, and in no other. In those three its own O, and its N except on a nitride, are crowded as its other fragments are. No other solid has a surface of its own, so the model can miss the growth of an oxide that ends a real window. The cycles ended sooner only where they repeated exactly, or were very slow to integrate. Any others are marked as still changing if their deposit varied by over 5% plus 0.005 atoms a nm² in the last 30, unless they swing. A swing's mean can depend on the time steps. Bare foreign adatoms that are under 1e-20 a site name no solid, unless the face also holds islands of them, or bare carbon chains.", "crowding": "A fragment's binding weakens as in DFT's layers of it, or of one with the same two or more atoms other than H, and steeply beyond the densest, which a small cell can make too sharp for a large ligand. Any other, and NH3, is raised by the layer's spreading pressure times its van der Waals footprint, and if it's volatile by at most its binding. Any attraction in DFT's layers is left out, unless single atoms gather into islands. A gas with a calculated vapour pressure counts as volatile above 1e-4 Pa, a sharp switch that can itself start or stop the growth. Only this cycle's own layers lend their curves, so another cycle on this face may crowd the same fragment differently. A molecule that may lie on top of the layer takes almost no room, so one that evaporates slowly can pile up past a layer. A metal complex's saddle is raised as its reactants are, and any other by the mean of its two sides. There are no hydrogen bonds between unlike species, so NH3 and H2O are hindered too much. In 5678 of our rev-vdW-DF2 calculations of a fragment or a saddle in a layer of another, made after this rule was chosen, the mean rise was 0.52 eV, and 0.80 eV by this rule, whose mean error was 0.50 eV (77% of the rises' mean size). 40% of those layers were of O, CO, Cl or F, and 75% on pure metals. A full layer can jam, since a step's products need their whole size in it, which can give a false lack of growth. Growth can be very sensitive to those sizes: making one residue 7% smaller cut one cycle's a hundredfold, and giving fragments that differ only in H their own sizes, in place of one, moved some onsets by over 200 K, in several functionals alike. The model also assumes that H crowds only H, that bare metal atoms crowd only each other, that a co-reactant's own O, N, halogen, Si, B, Al or Zn species crowd only each other (but for O beside a halide or oxide precursor), and that all the rest crowd each other. In DFT's layers those groups do crowd each other. The assumption stands in for a real layer's defects and for reactions on top of it, so the groups' amounts can add up to more than a real face holds. One further run has a single group. Where a layer was calculated in two cells, and its lone fragment binds more strongly in the wider one than in the narrower, that gain is left out, as is any smaller repulsion."}, "checks_against_measurements": ["This model missed our pass mark against published processes (70% of each outcome right, and temperatures within 50 K, better than guessing their median and 75% in order). So did an earlier version, whose cases guided its changes. It ran at its own doses, on flat faces, and is fitted to no case, but wasn't built blind to any. Growth counted, self-limited or not, at any temperature that the paper tried, unless one foreign solid stayed favoured. The figures are rev-vdW-DF2's. Its new cases are too few for a pass. Of 6 processes that grew the metal, it grew it in 3, but all of those are just old cases with one more dose. In 6 that grew an oxide or a nitride, it grew no metal, but nothing else either. For 7 precursors, its temperatures of decomposition were a mean 219 K from the published ones (42% of the absolute temperature; +162 K with its sign), or 120 K (23%; +40 K) if their carbon can become graphite, against 85 K for guessing their median. Many of the published ones are only upper bounds, and one is disputed. On the old cases, which are no test of the changes, it grew the metal in 19 of the 24 that did (RPBE in 4, and rev-vdW-DF2 in 2 if every adsorbate crowds every other), and wrongly in 3 of the 11 that didn't. It was off by 78 K (16%; +58 K) in 18 lowest reported temperatures of growth, against 47 K for guessing, and by 267 K (50%; +255 K) in 8 of decomposition, or 126 K (24%; +37 K) with graphite, against 86 K. Temperatures outside 50 to 650 °C count as those ends, and without graphite 9 of the 15 precursors didn't decompose below 650 °C. Most of the processes that grew the metal burn the ligands of Ru, Rh or Ir, and none confirms the model's growth from a chloride, or of a silicide or an aluminide.", "Against the tabulated enthalpies of 26 whole reactions of 12 precursors (halides, carbonyls and RuO₄), for each molecule of precursor, the mean absolute error was 1.57 eV (47% of the mean size) in rev-vdW-DF2, 1.59 (47%) in r²SCAN+rVV10, 1.94 (57%) in optB88-vdW and 1.76 (52%) in RPBE. Every one was too far uphill in every method, so the methods' spread doesn't show this error. VASP repeated three of them in all but RPBE, and was a further 0.05 to 0.36 eV uphill (2% to 13% of the error). In rev-vdW-DF2, 93 differences between them of over 0.3 eV (5.1 on average) were 15% off, and 95% had the right sign. So rev-vdW-DF2 missed our pass mark (0.5 eV and 15%). For 3 that burn two precursors' ligands, the mean absolute error was 5.53 eV (8.9% of the mean size) in rev-vdW-DF2, 4.46 (7.1%) in r²SCAN+rVV10, 5.67 (9.1%) in optB88-vdW and 4.88 (7.8%) in RPBE. So rev-vdW-DF2 missed our pass mark (the same).", "Against 15 barriers of small molecules on Ru, Rh, Ir and NiAl, derived from measurements (three are those of functionals that match molecular beams, one of them RPBE), the mean absolute error was 0.41 eV (46% of the mean size) in rev-vdW-DF2, 0.50 (55%) in r²SCAN+rVV10, 0.35 (39%) in optB88-vdW and 0.16 (18%) in RPBE. On average rev-vdW-DF2 put the 7 from the gas 0.56 eV (77%) too low, the 5 splittings on the surface 0.29 eV (31%) too low and the 3 recombinations 0.28 eV (22%) too high. In rev-vdW-DF2, 29 differences between them of over 0.2 eV (0.87 on average) were 58% off, and 86% had the right sign. So rev-vdW-DF2 missed our pass mark (0.2 eV and 25%, with differences under 50% off and 85% right in sign). RPBE met it. Trends between faces are barely tested. No measured case had a halogen, a precursor or a large ligand, or was on Mo or a silicide.", "Against 9 binding energies of H, O and small molecules on Ru, Rh and Ir, derived from measurements, the mean absolute error was 0.33 eV (29% of the mean size) in rev-vdW-DF2, 0.49 (43%) in r²SCAN+rVV10, 0.33 (29%) in optB88-vdW and 0.29 (25%) in RPBE. In rev-vdW-DF2, all of them were too strong. RPBE's error is mostly that of NH₃ and two alkanes, which it binds too weakly or not at all. In rev-vdW-DF2, 7 differences between them of over 0.2 eV (0.61 on average) were 25% off, and 100% had the right sign. So rev-vdW-DF2 missed our pass mark (0.2 eV and 25%, with differences under 50% off and 85% right in sign). Trends between faces are barely tested. No measured case had a halogen, a precursor or a large ligand, or was on Mo or a compound."], "this_network": {"fragments": 60, "steps": {"with a saddle": 87, "with no saddle on their lowest proposed path": 1}, "layers": 13}, "how_steps_are_given": "Each functional's list is the reaction energy and the barrier (electronic, in eV), and log10 of the rate constant per second at 200, 300 and 400 °C. All are for the bare face, and count from reactants that lie apart, so crowding changes them. A rate is the constant times each reactant's coverage, and a landing's is for one site at its dose's pressure. The bonds and the prefactor are rev-vdW-DF2's, and the prefactor goes with the electronic barrier at 300 °C. The lists of fastest steps rank only scissions, chosen transfers and desorption, and not additions or most other reverse steps, which may be faster.", "cycle": {"simulation": "rev-vdW-DF2's at 250 °C", "outcome": "unlimited growth, off the film's composition, with solid C favoured", "its last cycle's balance for each Rh atom, to two figures, without traces but with side reactions, which an endless supply of gas can make huge": "Rh(acac)(CO)2(g) + 0.22 Al(CH3)3(g) → 0.22 Al(s) + Rh(s) + 0.41 CH2CO(g) + 1.6 C2H2(g) + 3.6 CO(g) + 2.5 H2(g)", "route": "One closed route along that cycle's net flows, for one unit of Rh. Others run beside it, so its net reaction needn't be the balance. On balance this route takes up no Al(CH3)3.", "net": {"reaction": "Rh(acac)(CO)2(g) → Rh(s) + 3/2 C2H2(g) + 4 CO(g) + 2 H2(g)", "electronic energy, and free energy at 200, 300 and 400 °C with each gas at 1 bar, in eV": {"rev-vdW-DF2": [8.03, 2.73, 1.8, 0.86], "r²SCAN+rVV10": [8.67, 3.37, 2.44, 1.5], "optB88-vdW": [7.82, 2.52, 1.59, 0.65], "RPBE": [7.28, 1.98, 1.04, 0.11]}, "agreement": "The functionals agree on the sign at 300 °C, where they differ by up to 1.40 eV, or 82% of its mean size.", "by_other_methods": {"about": "Enthalpy at 298 K, partly from measurement. The gases and the solid's free atoms are in each method, in Gaussians, with rev-vdW-DF2's vibrations. The atoms condense by their elements' measured enthalpies of sublimation (CRC Handbook, 2000), and a compound forms from its elements in rev-vdW-DF2. It has no spin–orbit coupling, whose lowering of a heavy atom would put deposition further downhill. No rate or simulation uses it. Against the tabulated enthalpies of 12 reductions of gaseous halides and oxides by H₂, the mean absolute error was 0.46 eV (20% of the mean size) in ωB97M-V, 0.55 (23%) in ωB97M(2) and 0.35 (15%) in CCSD(T). So ωB97M-V missed our pass mark (0.5 eV and 15%). On the 26 reactions by which the slabs' methods were checked, the mean absolute error was 0.72 eV (21% of the mean size) in ωB97M-V, 0.85 (25%) in ωB97M(2) and 0.32 (9.4%) in CCSD(T). On the 3 that burn ligands, the mean absolute error was 1.68 eV (2.7% of the mean size) in ωB97M-V, 1.68 (2.7%) in ωB97M(2) and 0.32 (2.1%) in CCSD(T) (on the 1 that gave a value). No scored case had Rh or Ir.", "enthalpy_at_25_°C_eV": {"CCSD(T)": 5.59, "ωB97M-V": 5.53, "ωB97M(2)": 6.01}}}, "doses": [{"dose": "Rh(acac)(CO)2", "sum": "Rh(acac)(CO)2(g) → Rh(s) + 3/2 C2H2(g) + 4 CO(g) + 2 H2(g)", "steps": [{"step": "Rh(acac)(CO)2(g) → Rh(acac)(CO)2*", "rev-vdW-DF2": [-3.27, 0.0, 3.7, 3.7, 3.6], "r²SCAN+rVV10": [-3.95, 0.0, 3.7, 3.7, 3.6], "optB88-vdW": [-3.27, 0.0, 3.7, 3.7, 3.6], "RPBE": [-0.67, 0.0, 3.7, 3.1, 2.4]}, {"step": "Rh(acac)(CO)2* → Rh(CH3C(O)CHC(CH2)O)(CO)2* + H*", "rev-vdW-DF2": [-0.44, 0.35, 10.5, 10.9, 11.2], "r²SCAN+rVV10": [-0.55, 0.33, 10.7, 11.1, 11.4], "optB88-vdW": [-0.37, 0.43, 9.6, 10.2, 10.6], "RPBE": [-0.31, 0.42, 9.7, 10.3, 10.7], "bonds_at_the_saddle": "C–H 1.41 Å", "log10_prefactor": 14.0}, {"step": "Rh(CH3C(O)CHC(CH2)O)(CO)2* → Rh(CO)2* + CH3C(O)CHC(CH2)O*", "note": "Its top is the highest of several saddles.", "rev-vdW-DF2": [0.36, 1.0, 3.4, 5.2, 6.5], "r²SCAN+rVV10": [0.27, 1.09, 2.4, 4.4, 5.8], "optB88-vdW": [0.47, 1.01, 3.3, 5.2, 6.5], "RPBE": [0.46, 0.9, 4.5, 6.1, 7.3], "bonds_at_the_saddle": "Rh–O 2.11 Å", "log10_prefactor": 14.0}, {"step": "CH3C(O)CHC(CH2)O* → CH2C(O)CHC(CH2)O* + H*", "rev-vdW-DF2": [-0.4, 0.26, 10.7, 10.9, 11.1], "r²SCAN+rVV10": [-0.52, 0.2, 11.3, 11.4, 11.6], "optB88-vdW": [-0.29, 0.39, 9.3, 9.8, 10.2], "RPBE": [-0.12, 0.52, 7.9, 8.7, 9.2], "bonds_at_the_saddle": "C–H 1.44 Å", "log10_prefactor": 13.2}, {"step": "CH2C(O)CHC(CH2)O* → CH2C(O)CHC(CH)O* + H*", "rev-vdW-DF2": [0.54, 1.13, 3.2, 5.1, 6.4], "r²SCAN+rVV10": [0.63, 1.24, 2.0, 4.1, 5.5], "optB88-vdW": [0.62, 1.2, 2.4, 4.4, 5.8], "RPBE": [0.38, 0.99, 4.7, 6.3, 7.4], "bonds_at_the_saddle": "C–H 1.58 Å", "log10_prefactor": 15.0}, {"step": "CH2C(O)CHC(CH)O* → CH2C(O)CHCO* + CH*", "rev-vdW-DF2": [-0.68, 0.52, 7.8, 8.7, 9.4], "r²SCAN+rVV10": [-0.86, 0.52, 7.8, 8.7, 9.4], "optB88-vdW": [-0.59, 0.6, 7.0, 8.1, 8.8], "RPBE": [-0.45, 0.65, 6.4, 7.6, 8.4], "bonds_at_the_saddle": "C–C 1.82 Å", "log10_prefactor": 13.3}, {"step": "CH2C(O)CHCO* → CH2C(CH)O* + CO*", "rev-vdW-DF2": [-0.26, 0.82, 5.4, 6.9, 7.9], "r²SCAN+rVV10": [-0.28, 0.91, 4.4, 6.1, 7.3], "optB88-vdW": [-0.23, 0.81, 5.5, 7.0, 8.0], "RPBE": [-0.44, 0.6, 7.7, 8.8, 9.6], "bonds_at_the_saddle": "C–C 1.83 Å", "log10_prefactor": 14.1}, {"step": "CH2C(CH)O* → CH2C(C)O* + H*", "rev-vdW-DF2": [-0.1, 0.45, 10.3, 10.9, 11.4], "r²SCAN+rVV10": [-0.17, 0.56, 9.1, 10.0, 10.6], "optB88-vdW": [-0.02, 0.47, 10.1, 10.8, 11.3], "RPBE": [-0.04, 0.23, 12.6, 12.9, 13.1], "bonds_at_the_saddle": "C–H 1.55 Å", "log10_prefactor": 14.9}, {"step": "Rh(CO)2* → Rh(CO)* + CO*", "rev-vdW-DF2": [0.16, 0.29, 10.0, 10.6, 11.0], "r²SCAN+rVV10": [0.25, 0.35, 9.4, 10.1, 10.5], "optB88-vdW": [0.13, 0.24, 10.6, 11.0, 11.4], "RPBE": [0.0, 0.12, 11.8, 12.0, 12.2], "bonds_at_the_saddle": "Rh–O 3.14 Å", "log10_prefactor": 13.1}, {"step": "CH2C(C)O* → CH2CO* + C*", "rev-vdW-DF2": [-0.29, 0.55, 8.4, 9.3, 10.0], "r²SCAN+rVV10": [-0.39, 0.65, 7.3, 8.5, 9.3], "optB88-vdW": [-0.27, 0.54, 8.5, 9.4, 10.1], "RPBE": [-0.27, 0.39, 10.1, 10.8, 11.2], "bonds_at_the_saddle": "C–C 1.99 Å", "log10_prefactor": 14.2}, {"step": "CH2CO* → CHCO* + H*", "rev-vdW-DF2": [-0.17, 0.5, 9.6, 10.3, 10.8], "r²SCAN+rVV10": [-0.14, 0.56, 8.9, 9.7, 10.3], "optB88-vdW": [-0.12, 0.55, 9.0, 9.8, 10.4], "RPBE": [-0.26, 0.4, 10.6, 11.2, 11.6], "bonds_at_the_saddle": "C–H 1.54 Å", "log10_prefactor": 14.7}, {"step": "CHCO* → CO* + CH*", "rev-vdW-DF2": [-1.19, 0.24, 11.0, 11.4, 11.7], "r²SCAN+rVV10": [-1.33, 0.2, 11.4, 11.8, 12.0], "optB88-vdW": [-1.13, 0.32, 10.1, 10.7, 11.0], "RPBE": [-1.11, 0.31, 10.2, 10.8, 11.1], "bonds_at_the_saddle": "C–C 1.59 Å", "log10_prefactor": 13.5}, {"step": "Rh(CO)* → Rh* + CO*", "rev-vdW-DF2": [0.14, 0.35, 9.2, 9.9, 10.3], "r²SCAN+rVV10": [0.17, 0.31, 9.6, 10.2, 10.6], "optB88-vdW": [0.18, 0.34, 9.3, 9.9, 10.4], "RPBE": [0.25, 0.42, 8.5, 9.3, 9.8], "bonds_at_the_saddle": "Rh–C 2.54 Å", "log10_prefactor": 12.9}, {"step": "CO* → CO(g)", "times": "4", "rev-vdW-DF2": [2.1, 2.1, -5.7, -1.9, 0.7], "r²SCAN+rVV10": [2.3, 2.3, -7.8, -3.7, -0.8], "optB88-vdW": [2.0, 2.0, -4.6, -1.0, 1.5], "RPBE": [1.58, 1.58, -0.2, 2.7, 4.6], "log10_prefactor": 16.6}, {"step": "C* + H* → CH*", "rev-vdW-DF2": [-0.28, 0.74, 5.5, 6.9, 7.8], "r²SCAN+rVV10": [-0.17, 0.82, 4.7, 6.2, 7.3], "optB88-vdW": [-0.35, 0.74, 5.5, 6.9, 7.9], "RPBE": [-0.37, 0.73, 5.6, 7.0, 8.0], "bonds_at_the_saddle": "C–H 1.61 Å", "log10_prefactor": 13.4}, {"step": "2 CH* → C2H2*", "times": "3/2", "rev-vdW-DF2": [0.46, 1.14, 0.6, 2.8, 4.3], "r²SCAN+rVV10": [0.57, 1.21, -0.1, 2.1, 3.7], "optB88-vdW": [0.4, 1.13, 0.7, 2.9, 4.4], "RPBE": [0.4, 1.13, 0.8, 2.9, 4.4], "bonds_at_the_saddle": "C–C 2.31 Å", "log10_prefactor": 12.8}, {"step": "C2H2* → C2H2(g)", "times": "3/2", "rev-vdW-DF2": [2.86, 2.86, -13.0, -7.8, -4.2], "r²SCAN+rVV10": [3.15, 3.15, -16.1, -10.4, -6.4], "optB88-vdW": [2.71, 2.71, -11.5, -6.6, -3.1], "RPBE": [2.1, 2.1, -5.0, -1.2, 1.5], "log10_prefactor": 17.3}, {"step": "2 H* → H2*, with no saddle by assumption", "times": "2", "note": "Many starts of H2* fell apart as they relaxed on the learned potential PET-MAD, so the simulation lets it split and rejoin with no saddle, beside any path that has one. DFT didn't test that.", "reaction_energy_eV": {"rev-vdW-DF2": 0.57, "r²SCAN+rVV10": 0.62, "optB88-vdW": 0.53, "RPBE": 0.53}}, {"step": "H2* → H2(g)", "times": "2", "rev-vdW-DF2": [0.47, 0.47, 9.4, 10.2, 10.7], "r²SCAN+rVV10": [0.65, 0.65, 7.4, 8.6, 9.3], "optB88-vdW": [0.39, 0.39, 10.3, 10.9, 11.3], "RPBE": [0.22, 0.22, 12.0, 12.3, 12.6], "log10_prefactor": 14.3}, {"step": "Rh* → Rh(s)", "reaction_energy_eV": {"rev-vdW-DF2": -1.55, "r²SCAN+rVV10": -1.62, "optB88-vdW": -1.47, "RPBE": -1.36}}]}]}, "competing_reactions": {"fastest_steps_of_each_reactant_and_ligand": {"Rh(acac)(CO)2*": [{"step": "Rh(acac)(CO)2* → Rh(acac)(CO)* + CO*", "rev-vdW-DF2": [-0.12, 0.24, 10.6, 11.0, 11.3], "r²SCAN+rVV10": [-0.1, 0.23, 10.6, 11.1, 11.4], "optB88-vdW": [-0.08, 0.25, 10.5, 10.9, 11.3], "RPBE": [-0.17, 0.24, 10.6, 11.0, 11.3], "bonds_at_the_saddle": "Rh–C 2.66 Å", "log10_prefactor": 13.1}, {"step": "Rh(acac)(CO)2* → Rh(CH3C(O)CHC(CH2)O)(CO)2* + H*", "values": "as above"}, {"step": "Rh(acac)(CO)2* → Rh(CO)2* + acac*", "note": "Its top is the highest of several saddles.", "rev-vdW-DF2": [0.21, 0.96, 3.4, 5.1, 6.4], "r²SCAN+rVV10": [0.13, 0.95, 3.4, 5.2, 6.4], "optB88-vdW": [0.35, 0.98, 3.1, 4.9, 6.2], "RPBE": [0.41, 0.9, 4.0, 5.6, 6.8], "bonds_at_the_saddle": "Rh–O 2.63 Å", "log10_prefactor": 13.6}, {"step": "Rh(acac)(CO)2* → Rh(acac)(CO)2(g)", "rev-vdW-DF2": [3.27, 3.27, -15.3, -9.2, -5.0], "r²SCAN+rVV10": [3.95, 3.95, -22.5, -15.2, -10.1], "optB88-vdW": [3.27, 3.27, -15.3, -9.3, -5.0], "RPBE": [0.67, 0.67, 12.4, 13.1, 13.1], "log10_prefactor": 19.5}], "Al(CH3)3*": [{"step": "Al(CH3)3* → Al(CH3)2* + CH3*", "rev-vdW-DF2": [-0.24, 0.0, 12.2, 12.2, 12.2], "r²SCAN+rVV10": [-0.24, 0.01, 12.2, 12.2, 12.2], "optB88-vdW": [-0.15, 0.01, 12.2, 12.2, 12.2], "RPBE": [-0.15, 0.02, 12.1, 12.1, 12.1], "bonds_at_the_saddle": "Al–C 2.46 Å", "log10_prefactor": 12.3}, {"step": "Al(CH3)3* → Al(CH3)3(g)", "rev-vdW-DF2": [2.23, 2.23, -5.2, -1.2, 1.6], "r²SCAN+rVV10": [2.65, 2.65, -9.7, -4.9, -1.6], "optB88-vdW": [2.16, 2.16, -4.5, -0.6, 2.1], "RPBE": [0.86, 0.86, 9.3, 10.8, 11.8], "log10_prefactor": 18.4}], "acac*": [{"step": "acac* → CH3C(O)CHC(CH2)O* + H*", "rev-vdW-DF2": [-0.29, 0.39, 10.5, 11.1, 11.4], "r²SCAN+rVV10": [-0.41, 0.32, 11.2, 11.6, 11.9], "optB88-vdW": [-0.25, 0.46, 9.8, 10.4, 10.9], "RPBE": [-0.26, 0.43, 10.1, 10.7, 11.2], "bonds_at_the_saddle": "C–H 1.42 Å", "log10_prefactor": 14.5}], "CO*": [{"step": "CO* → CO(g)", "values": "as above"}, {"step": "CO* → C* + O*", "rev-vdW-DF2": [0.96, 2.8, -16.9, -11.8, -8.2], "r²SCAN+rVV10": [0.79, 2.83, -17.2, -12.1, -8.4], "optB88-vdW": [1.0, 2.84, -17.4, -12.2, -8.5], "RPBE": [1.24, 3.04, -19.5, -13.9, -10.0], "bonds_at_the_saddle": "C–O 1.86 Å", "log10_prefactor": 12.8}], "CH3*": [{"step": "CH3* → CH2* + H*", "rev-vdW-DF2": [-0.18, 0.41, 9.6, 10.2, 10.6], "r²SCAN+rVV10": [-0.23, 0.41, 9.6, 10.2, 10.6], "optB88-vdW": [-0.12, 0.46, 9.1, 9.7, 10.2], "RPBE": [-0.14, 0.44, 9.2, 9.9, 10.4], "bonds_at_the_saddle": "C–H 1.58 Å", "log10_prefactor": 13.8}, {"step": "CH3* → CH3(g)", "rev-vdW-DF2": [2.13, 2.13, -5.7, -1.8, 0.8], "r²SCAN+rVV10": [2.13, 2.13, -5.7, -1.8, 0.8], "optB88-vdW": [1.99, 1.99, -4.2, -0.6, 1.9], "RPBE": [1.41, 1.41, 2.0, 4.5, 6.2], "log10_prefactor": 16.9}]}, "the_precursor_alone": {"about": "One dose and purge of the precursor on the clean face at 400 °C, in rev-vdW-DF2's simulation.", "gases_given_off_less_taken_up_per_nm2": {"CO(g)": 180, "H2(g)": 93, "C2H2(g)": 57, "Rh(acac)(CO)2(g)": -51, "CH2CO(g)": 30}, "left_on_each_nm2": {"C2*": 4.8, "C*": 1.1, "CHC*": 0.07}, "one_of_its_routes": "Rh(acac)(CO)2(g) → Rh(s) + CH2CO(g) + C2H2(g) + 3 CO(g) + 3/2 H2(g)", "steps": [{"step": "Rh(acac)(CO)2(g) → Rh(acac)(CO)2*", "values": "as above"}, {"step": "Rh(acac)(CO)2* → Rh(CH3C(O)CHC(CH2)O)(CO)2* + H*", "values": "as above"}, {"step": "Rh(CH3C(O)CHC(CH2)O)(CO)2* → Rh(CO)2* + CH3C(O)CHC(CH2)O*", "values": "as above"}, {"step": "CH3C(O)CHC(CH2)O* → CH2C(O)CHC(CH2)O* + H*", "values": "as above"}, {"step": "CH2C(O)CHC(CH2)O* → CH2C(O)CHC(CH)O* + H*", "values": "as above"}, {"step": "CH2C(O)CHC(CH)O* → CH2C(O)CHCO* + CH*", "values": "as above"}, {"step": "CH2C(O)CHCO* → CH2C(CH)O* + CO*", "values": "as above"}, {"step": "CH2C(CH)O* → CH2C(C)O* + H*", "values": "as above"}, {"step": "Rh(CO)2* → Rh(CO)* + CO*", "values": "as above"}, {"step": "CH2C(C)O* → CH2CO* + C*", "values": "as above"}, {"step": "CH2CO* → CH2CO(g)", "rev-vdW-DF2": [1.78, 1.78, -0.5, 2.7, 4.9], "r²SCAN+rVV10": [2.08, 2.08, -3.7, 0.0, 2.6], "optB88-vdW": [1.71, 1.71, 0.2, 3.3, 5.4], "RPBE": [0.81, 0.81, 9.8, 11.2, 12.1], "log10_prefactor": 18.3}, {"step": "Rh(CO)* → Rh* + CO*", "values": "as above"}, {"step": "CO* → CO(g)", "times": "3", "values": "as above"}, {"step": "C* + H* → CH*", "values": "as above"}, {"step": "2 CH* → C2H2*", "values": "as above"}, {"step": "C2H2* → C2H2(g)", "values": "as above"}, {"step": "2 H* → H2*", "times": "3/2", "rev-vdW-DF2": [0.57, 0.59, 7.6, 8.9, 9.8], "r²SCAN+rVV10": [0.62, 0.63, 7.1, 8.5, 9.4], "optB88-vdW": [0.53, 0.57, 8.1, 9.3, 10.1], "RPBE": [0.53, 0.55, 8.1, 9.3, 10.1], "bonds_at_the_saddle": "H–H 1.17 Å", "log10_prefactor": 14.1}, {"step": "H2* → H2(g)", "times": "3/2", "values": "as above"}, {"step": "Rh* → Rh(s)", "values": "as above"}]}, "by_thermodynamics": {"about": "Each reactant's most favourable overall reaction by itself or with the film, whatever its rate, among the calculated solids and this network's gases, by rev-vdW-DF2's free energy at 300 °C.", "Rh(acac)(CO)2": {"reaction": "Rh(acac)(CO)2(g) → Rh(s) + 13/4 C(s) + 2 CO2(g) + 7/4 CH4(g)", "electronic energy, and free energy at 200, 300 and 400 °C with each gas at 1 bar, in eV": {"rev-vdW-DF2": [-2.56, -4.16, -4.47, -4.76], "r²SCAN+rVV10": [-2.56, -4.16, -4.46, -4.75], "optB88-vdW": [-2.48, -4.07, -4.38, -4.67], "RPBE": [-2.2, -3.8, -4.1, -4.4]}, "agreement": "The functionals agree on the sign at 300 °C, where they differ by up to 0.37 eV, or 9% of its mean size."}, "Al(CH3)3": {"reaction": "Rh(s) + Al(CH3)3(g) → RhAl(s) + 3/4 C(s) + 9/4 CH4(g)", "electronic energy, and free energy at 200, 300 and 400 °C with each gas at 1 bar, in eV": {"rev-vdW-DF2": [-3.41, -3.72, -3.79, -3.85], "r²SCAN+rVV10": [-3.62, -3.93, -4.0, -4.06], "optB88-vdW": [-3.25, -3.56, -3.63, -3.69], "RPBE": [-3.27, -3.58, -3.65, -3.71]}, "agreement": "The functionals agree on the sign at 300 °C, where they differ by up to 0.37 eV, or 10% of its mean size."}}, "decomposition_in_the_gas": {"method": "Single points in Gaussian bases in our DFT code, on PBE0-D3(BJ) structures, for the single steps that a search with the learned potential OrbMol-v2 found likeliest. Saddles have transition-state theory's rates, and bonds that break without one a ceiling, from rejoining at every collision. The rates are for 10 Pa of the vapour in 100 Pa of N2, and are forward ones alone, so less is lost where the products rejoin. Surfaces, chains and routes of several steps aren't counted, and can be far faster. Against 5 measured rates of silanes' and aluminium alkyls' eliminations at high pressure, the rates were off by a mean factor of 18.1 in ωB97M-V, 19.8 in PBE0-D3(BJ) and 86.0 in r²SCAN-D4. As free-energy barriers, in ωB97M-V, 8 differences between them of over 0.2 eV (0.68 on average) were 29% off, and 100% had the right sign. So ωB97M-V missed our pass mark (tenfold, with differences under 50% off and 85% right in sign). No transition metal's rate was checked, nor the slowing at low pressure. These rates aren't in the simulation.", "Rh(acac)(CO)2": {"no_result": "It isn't given here."}, "Al(CH3)3": {"fastest_at_400_°C": "Al(CH3)3 → Al(CH3)2 + CH3", "log10 of a ceiling on the calculated channels' forward rate per second at 200, 300 and 400 °C": {"ωB97M-V": [-21.6, -14.8, -9.9], "PBE0-D3(BJ)": [-18.9, -12.6, -8.1], "r²SCAN-D4": [-17.6, -11.4, -7.1], "ωB97M(2)": [-21.1, -14.3, -9.6], "CCSD(T)": [-20.3, -13.7, -9.0]}}}}, "simulated_growth": {"about": "Simulated every 25 °C. Growth is the metal's atoms a nm² in the last cycle, and counts from 0.15. It's unlimited, as in chemical vapour deposition, if it's over 30 or if a dose of the precursor by itself still deposits over a quarter as much after 200 to 1,900 s of it, on the shared steps, which lack any traps or routes that this cycle's add. That deposit may then still be changing, by tenfold or more. What one reactant deposits otherwise is named at about that share, and etching is a net loss of the metal. Such rates assume an endless supply of gas. Self-limited growth needn't be saturated, since the cycle may clear the residues that stop a reactant by itself. A window is where growth is self-limited, the metal's share of the deposit is within 9 at.% of the film's, the precursor doesn't go on depositing with its residues, and no foreign solid is named. One is named only if it's favoured at the end of every dose (in unlimited growth, of the precursor's), among the elements and the incomplete set of compounds, nearly all binary, that were calculated. The face also has to hold over one atom a nm² of each of its foreign elements, even if only in whole ligands, so a solid may be favoured within a window too. Of several, the one that gains most for each of its atoms is named, though another may be more stable. All four functionals put every checked deposition from a halide, a carbonyl or RuO4 too far uphill, by about half of its enthalpy's mean size, so a lack of growth, or etching, may be false even where they agree.", "doubt": "The precursor's carbon has no sink in the model's main runs, so any that stays shuts the face, and limits the growth by assumption. A lack of deposition by the precursor alone, or a window's upper end, is therefore no sign that it's stable. In the other limit, if its carbon can also become graphite with no barrier, which may be too easy, the precursor alone first goes on depositing at 150 °C in rev-vdW-DF2. Only bare C atoms and chains become graphite, so any other fragments can jam the face, and delay that by over 100 K. Near or below the simulated amounts of CHC*, DFT's layers rebuild the face or react, so their saturation is unsure, and a real face may go on reacting.", "rev-vdW-DF2": {"outcomes": {"50 to 225 °C": "no growth of Rh, with solid C favoured", "250 °C": "unlimited growth, off the film's composition, with solid C favoured", "275 to 650 °C": "unlimited growth, off the film's composition, with solid C favoured; the co-reactant by itself, from the clean face, goes on depositing its own metal"}, "°C": [100, 150, 200, 250, 300, 350, 400], "Rh in a cycle": [0, 0, 0.03, 0.29, 1.5, 11, 46], "Al in a cycle": [0, 0, 0, 0.064, 0.82, 5.7, 32], "Rh from the precursor alone, with no sink for its carbon": [0.0079, 0, 0.009, 0.26, 1.7, 11, 47], "Rh from the precursor alone, if its residues can form solids, and its carbon graphite, with no barrier": [0.013, 1.1, 26, 460, 4900, 30000, 100000], "atoms from Al(CH3)3 alone, in one dose after a long exposure of the clean face": [0, 0, 0, 0.064, 0.73, 5.5, 32], "C left in broken ligands by its first dose": [5.2, 6.8, 14, 12, 11, 11, 11], "at_225_°C_where_the_cycles_give_no_growth": {"left_on_each_nm2": {"Al*": 16, "Al(CH3)*": 8.8, "CHC*": 4.4, "CH*": 1.1}, "most_limiting_step": "C2H2* → C2H2(g), in the dose and purge of Al(CH3)3. Its barrier on the bare face is 2.86 eV. Made ten times faster both ways, it raises the growth a few cycles later from 0.14 to 0.64, the most of 19 tried that pile up no residue. Over the last 20 of 200 more cycles the mean growth is 0.64 with that haste, and 0.14 without."}}, "r²SCAN+rVV10": {"outcomes": {"50 to 250 °C": "no growth of Rh, with solid C favoured", "275 °C": "unlimited growth, off the film's composition, with solid C favoured", "300 to 575 °C": "unlimited growth, off the film's composition, with solid C favoured; the co-reactant by itself, from the clean face, goes on depositing its own metal", "600 °C": "unlimited growth, off the film's composition, with solid RhAl favoured; the co-reactant by itself, from the clean face, goes on depositing its own metal", "625 °C": "unlimited growth, off the film's composition, with solid C favoured; the co-reactant by itself, from the clean face, goes on depositing its own metal", "650 °C": "unlimited growth, off the film's composition, with solid RhAl favoured; the co-reactant by itself, from the clean face, goes on depositing its own metal"}, "°C": [100, 150, 200, 250, 300, 350, 400], "Rh in a cycle": [0, 0, 0, 0.072, 0.42, 2.4, 14], "Al in a cycle": [0, 0, 0, 0.03, 0.5, 4.5, 29], "Rh from the precursor alone, with no sink for its carbon": [0, 0.029, 0, 0.042, 0.4, 2.4, 14], "Rh from the precursor alone, if its residues can form solids, and its carbon graphite, with no barrier": [0.0082, 0.077, 3.3, 69, 860, 7000, 40000], "atoms from Al(CH3)3 alone, in one dose after a long exposure of the clean face": [0, 0, 0, 0.036, 0.51, 4.5, 29], "C left in broken ligands by its first dose": [8.6, 6.2, 9.4, 14, 12, 12, 12], "at_250_°C_where_the_cycles_give_no_growth": {"left_on_each_nm2": {"Al*": 16, "Al(CH3)*": 9.0, "CHC*": 4.5, "CH*": 0.94}, "most_limiting_step": "C2H2* → C2H2(g), in the dose and purge of Al(CH3)3. Its barrier on the bare face is 3.15 eV. Made ten times faster both ways, it raises the growth a few cycles later from 0.072 to 0.43, the most of 20 tried that pile up no residue. Over the last 20 of 200 more cycles the mean growth is 0.43 with that haste, and 0.073 without."}}, "optB88-vdW": {"outcomes": {"50 to 175 °C": "no growth of Rh, with solid C favoured", "200 to 550 °C": "unlimited growth, with solid C favoured", "575 to 625 °C": "unlimited growth, off the film's composition, with solid C favoured", "650 °C": "unlimited growth, off the film's composition, with solid C favoured; the co-reactant by itself, from the clean face, goes on depositing its own metal"}, "°C": [100, 150, 200, 250, 300, 350, 400], "Rh in a cycle": [0, 0, 0.32, 2.7, 22, 140, 510], "Al in a cycle": [0, 0, 0, 0.015, 0.34, 1.7, 8.5], "Rh from the precursor alone, with no sink for its carbon": [0.021, 0, 0.16, 2.5, 22, 140, 510], "Rh from the precursor alone, if its residues can form solids, and its carbon graphite, with no barrier": [0.02, 2.9, 15, 160, 2500, 26000, 120000], "atoms from Al(CH3)3 alone, in one dose after a long exposure of the clean face": [0, 0, 0, 0.017, 0.2, 1.5, 8.7], "C left in broken ligands by its first dose": [9.2, 9.7, 15, 12, 11, 10, 10], "at_175_°C_where_the_cycles_give_no_growth": {"left_on_each_nm2": {"Al*": 13, "Al(CH3)*": 8.6, "CH3C*": 5.5, "CHC*": 1.2}, "most_limiting_step": "C2H2* → C2H2(g), in the dose and purge of Al(CH3)3. Its barrier on the bare face is 2.71 eV. Made ten times faster both ways, it raises the growth a few cycles later from 0.054 to 0.18, the most of 19 tried that pile up no residue. Over the last 20 of 200 more cycles the mean growth is 0.18 with that haste, and 0.057 without."}}, "RPBE": {"outcomes": {"50 to 200 °C": "no growth of Rh, with solid C favoured", "225 to 350 °C": "no growth of Rh, with solid RhAl favoured", "375 to 425 °C": "no growth of Rh, with solid RhAl favoured; the co-reactant by itself, from the clean face, goes on depositing its own metal", "450 to 650 °C": "the cycles deposit an excess of the co-reactant's metal, with solid RhAl favoured; the co-reactant by itself, from the clean face, goes on depositing its own metal"}, "°C": [100, 150, 200, 250, 300, 350, 400], "Rh in a cycle": [0, 0, 0, 0, 0, 0, 0], "Al in a cycle": [0, 0, 0, 0, 0.01, 0.077, 0.33], "Rh from the precursor alone, with no sink for its carbon": [0.0064, 0, 0, 0, 0, 0, 0], "Rh from the precursor alone, if its residues can form solids, and its carbon graphite, with no barrier": [0.021, 0.55, 3.9, 23, 150, 210, 120], "atoms from Al(CH3)3 alone, in one dose after a long exposure of the clean face": [0, 0, 0, 0, 0.0097, 0.062, 0.33], "C left in broken ligands by its first dose": [1.8, 1.8, 2.5, 3.0, 2.8, 2.6, 2.5], "at_400_°C_where_the_cycles_give_no_growth": {"left_on_each_nm2": {"Al*": 16, "Al(CH3)*": 7.0, "C*": 3.6, "C2*": 0.55}, "most_limiting_step": "Rh(acac)(CO)2* → Rh(CH3C(O)CHC(CH2)O)(CO)2* + H*, in the dose and purge of Rh(acac)(CO)2. Its barrier on the bare face is 0.42 eV. Made ten times faster both ways, it raises the growth a few cycles later from 0.00023 to 0.0015, the most of 25 tried that pile up no residue. Over the last 20 of 200 more cycles the mean growth is 0.0015 with that haste, and 0.00023 without."}}, "rev-vdW-DF2, if every adsorbate crowds every other": {"50 to 250 °C": "no growth of Rh, with solid C favoured", "275 to 650 °C": "no growth of Rh, with solid RhAl favoured"}}, "one_simulated_cycle": {"about": "Cycle 100 of rev-vdW-DF2's simulation at 250 °C, on each nm². Only the largest amounts are given.", "doses": [{"dose": "Rh(acac)(CO)2", "gases_given_off_less_taken_up": {"CO(g)": 1.1, "H2(g)": 0.35, "C2H2(g)": 0.31, "Rh(acac)(CO)2(g)": -0.29, "CH2CO(g)": 0.12}, "left_after_its_purge": {"Al*": 16, "Al(CH3)*": 8.8, "CHC*": 4.1, "C2*": 1.1, "CH*": 1.1, "CH3C*": 0.14}}, {"dose": "Al(CH3)3", "gases_given_off_less_taken_up": {"H2(g)": 0.37, "C2H2(g)": 0.17, "Al(CH3)3(g)": -0.064}, "left_after_its_purge": {"Al*": 16, "Al(CH3)*": 8.8, "CHC*": 3.8, "C2*": 1.4, "CH*": 1.1, "C*": 0.09}}]}, "simulated_window_up_to_400_°C": {"rev-vdW-DF2": "none", "r²SCAN+rVV10": "none", "optB88-vdW": "none", "RPBE": "none", "agreement": "No functional has one.", "rev-vdW-DF2, if every adsorbate crowds every other": "none"}}